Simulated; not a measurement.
{"formula": "Ba3CaPt", "space_group": "P4_1", "property": "orbital make-up of the electronic states", "method": {"name": "r²SCAN, with Löwdin's projections of the states", "program": "our DFT code", "known_error": "In our tests on 61 crystals, our DFT code and VASP agreed within 0.05 eV on a centre and 1 point on a share nine times in ten, but another choice of orbitals often changes a share by 10 to 60% of itself, and typically moves a centre by 0.1 eV, or by 0.3 for an early metal's d and 0.7 for a metal's p."}, "notes": ["Our DFT code projects the states on free atoms' orbitals, made orthogonal by Löwdin's method, and our own script averages over energy, so counts and shares are approximate.", "A shell's centre is the mean energy of the middle 80% of its filled states, over all its element's atoms, and its marks are the means around their 10% and 90% points. Its count includes its share of the bonds, so a formally empty shell has one too.", "Energies are from the Fermi level, and states are counted down to −12 eV, or −17 for Ba 5p. A shell may have gaps between its marks, so its centre is a mean and needn't be a level. Weight in a distant band can pull a mark far out, and the centre too.", "Densities of states are of both spins, and are converged to about 5%, except beside narrow peaks and in dips. Those at the Fermi level are averaged over about 0.1 eV, so beside a steep edge they take in its tail.", "The rest of the states lies in shells that aren't named, such as most elements' outer s, or in no orbital, as between the atoms. Most metals' empty p shells aren't projected on, so their neighbours' counts and shares take in part of that weight.", "The empty d shells of Ba and Ca are projected on for the shares, and not for the counts.", "The d shells of Ba and Ca are wide enough to take in part of the neighbours' states, so their weight at the Fermi level can be too high.", "These states are calculated without spin–orbit coupling, which would split Ba 5p and Pt 5d."], "structure": {"cell": {"a": 8.419, "c": 14.452}, "sites": [["Ba", "4a", 0.0289, 0.3147, 0.0007], ["Ba", "4a", 0.0838, 0.1895, 0.475], ["Ba", "4a", 0.3281, 0.4221, 0.25], ["Ca", "4a", 0.1639, 0.4666, 0.7248], ["Pt", "4a", 0.1071, 0.6071, 0.116]], "relaxed_in": "r²SCAN", "starting_structure": "a calculated one from the Alexandria database"}, "values": {"filled_shells": {"Ba 5p": {"electrons_per_atom": 6.0, "centre_eV": -14.47, "lower_mark_eV": -14.7, "upper_mark_eV": -14.2}, "Pt 5d": {"electrons_per_atom": 9.5, "centre_eV": -3.22, "lower_mark_eV": -3.4, "upper_mark_eV": -2.9}}, "states_at_the_fermi_level_per_eV_per_atom": 0.77, "mean_states_per_eV_per_atom_in_ranges_from_the_fermi_level": {"−1.5 to 0 eV": 0.67, "−0.3 to 0 eV": 0.75, "0 to 0.3 eV": 0.89, "0 to 1.5 eV": 1.46}, "shares_at_the_fermi_level_percent": {"Ba 5d": 63, "Ca 3d": 11, "Pt 5d": 1, "the rest": 25}, "states_at_the_fermi_level_per_eV_per_atom_of_its_element": {"Ba 5d": 0.8, "Ca 3d": 0.43, "Pt 5d": 0.053}}, "ground_state": {"method": "r²SCAN", "program": "our DFT code", "energy_above_hull_meV_per_atom": 61, "magnetic_order": "none"}, "notes_on_the_results": {"notes": ["Within 1.5 eV of the Fermi level the density of states, per eV and atom and averaged over about 0.1 eV, is highest (2.02) at +1.20 eV. Within 1.5 eV of the Fermi level it is lowest (0.21) at the lower end of that range."]}, "run_times": {"this_property": ["Our DFT code, r²SCAN single point with density of states, 2 runs (20 atoms, 75 k-points, 320-point k-mesh for the density of states): 99 s to 7.8 min each on 16 vCPUs.", "Of these, the runs added for the analysis of the shells (methods run: r²SCAN) used 26 vCPU-minutes.", "Of these, the runs added for the analysis of the Fermi level (methods run: r²SCAN) used 2.1 vCPU-hours.", "A calculation may also rest on runs that weren't added for it."]}}